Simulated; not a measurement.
{"formula": "ZnInGaO4", "crystal": "ordered InGaZnO4", "space_group": "R3m", "property": "how much a point defect lowers the lattice thermal conductivity", "of": {"defect": "Li between the atoms", "charge": 1, "unpaired_electrons": 0, "masses_amu": {"Li": 6.9}, "1e20_per_cm3_as_percent_of_the_atoms": 0.12}, "series": ["Defects between the atoms in ordered InGaZnO4, at a charge of +1, as scatterers of heat", "Li between the atoms in ordered InGaZnO4, at each charge, as a scatterer of heat", "Li between the atoms in different crystals, at a charge of +1, as a scatterer of heat"], "method": {"programs": "VASP 6.6.1 for the forces, phono3py 4.13 for three-phonon scattering and the Boltzmann equation, FourPhonon 1.3 for four-phonon scattering, and our own scripts for the sum over the three lowest branches, isotope scattering (by Tamura's formula), relaxations, force constants and T-matrix", "steps": ["The defect's spin and starting structure were taken from a separate search of ours in VASP, among several structures. By that search's energies in r²SCAN, set against HSE06's band edges, this is its stable charge for Fermi levels from 0 to 3 eV above the valence-band top, in a gap of 3.03 eV.", "It was relaxed in r²SCAN in supercells of 63 and 175 sites, and from r²SCAN's structure in HSE06 and in PBEsol in 63, each at that method's own lattice constants, in a uniform background charge. Its distances and stretching constants are given for the large supercell in r²SCAN, and for the small one in the other two.", "In each of those, force constants were calculated for the guest and its first neighbours, and for any far-moved or spin-bearing atoms and their neighbours, by moves of ±0.02 Å, with symmetry used for equivalent atoms. In r²SCAN's small supercell that was done for the nearest 14 atoms, out to about the second neighbours, and every method takes the outer ones' part from there. HSE06 and PBEsol take the change from the small supercell to the large one from r²SCAN. Further out, to about 9 Å, the change in the force constants comes from the defect's strain and the pure crystal's third-order constants.", "Each phonon's rate of scattering is the T-matrix's, which holds to all orders for one defect in an endless crystal (after Mingo and others, 2010). It's averaged over the defect's orientations, multiplied by the concentration, and added to the phonon's other rates. A rate that is given for a frequency is a weighted mean over the phonons within about 12% of it, each scaled to it as the fourth power (or within about 20% and as the square, for the pure crystal's). So near a sharp resonance it can be far from the rate at that very frequency. Mass and bonds interfere, so their separate parts don't add up to the whole. A resonance here is a frequency at which one scattering channel's phase shift rises through an odd multiple of π/2, where that channel scatters as strongly as it can. It may be sharp or very broad, and is counted only if the shift goes on by at least 0.1π before it falls back. The shifts are found with the crystal's spectrum smoothed over about 0.2% of its highest frequency, so a resonance that needs a sharper feature of that spectrum, such as a flat band's edge, isn't counted. In 200 tests on coarser grids of frequencies and wavevectors, 96% gave the same result within 3%. In the others the lowest resonance moved by up to 60%, or was found on only one grid.", "The pure crystal was relaxed in each method, at 0 K and with no thermal expansion. HSE06's was relaxed in r²SCAN with the hybrid's change in the forces and stress added, as found in a supercell of 63 atoms.", "Its harmonic force constants come from moving each atom by ±0.02 Å, in r²SCAN in a supercell of 224 atoms. HSE06's and PBEsol's are those, plus the method's own difference from r²SCAN in 63 atoms. Each supercell has one k-point, away from Γ, and a cutoff of 420 eV. The dipoles' long-range part has VASP's Born charges in PBEsol, and the electronic permittivity in r²SCAN from our DFT code. It's multiplied by 1.07 in HSE06 and 0.89 in PBEsol, as fitted to their distant force constants.", "Its third- and fourth-order constants were fitted to the forces in small, randomly shaken supercells, in r²SCAN and in PBEsol. HSE06 has no fit of its own. It takes r²SCAN's, with the third order multiplied by 0.97, the ratio of the two methods' cubic forces in one shaken supercell.", "The conductivity is the lattice's alone, with three-phonon, four-phonon and natural isotope scattering, and is a mean over directions unless one is named. Relaxation times were summed over a mesh of 4,761 wavevectors, except in the three lowest branches, which our own script summed over 6,000 distinct ones that crowd towards Γ. There the three- and four-phonon rates are interpolated, with the three-phonon ones near Γ calculated on meshes two and four times as fine. For longer waves than were calculated, both are taken to fall as the square of the frequency. What the full solution of the Boltzmann equation adds to the relaxation times' result was taken from a mesh of 729 wavevectors, and the tunnelling between branches was added."], "known_error": "This method missed our pass mark against measurements at 300 K. For 11 impurities that give few free carriers, r²SCAN's added thermal resistivity is typically off by a factor of 1.6, either way, where the mark was 1.5. The worst three are off by 2.5 to 3, and the conductivity itself typically by 22%. Of 21 pairs of their samples that differ clearly, 15 are in the right order. A twelfth impurity gave no result. No oxide or interstitial is in that check. It's much worse for dopants that give free carriers. For five in Si, 3C-SiC and GaN, the measured added resistivity is typically four times r²SCAN's, and can be far more, probably because the carriers' own scattering is left out. So these values aren't those of a crystal with that many free carriers. The change in the force constants is cut off beyond the nearest atoms, in every method alike. Against r²SCAN's own forces for a frozen sound wave, on ten dopants, that put the bonds' part of the scattering off by about 10% in the middle of the acoustic band, and by a typical factor of 1.5 (2.7 at worst) at the lowest frequencies tested, either way. Against published calculations of 12 defects, r²SCAN's added resistivity is within 40% for nine. For three shallow dopants it's about two to four times smaller than theirs, which we haven't explained."}, "results": {"r²SCAN": {"mean_conductivity_at_300_K_without_free_carriers_W_per_m_K": {"pure": 24.6, "1e17 per cm³": 24.6, "1e18 per cm³": 24.6, "1e19 per cm³": 24.2, "1e20 per cm³": 21.5, "1e21 per cm³": 14.3}, "defects_per_cm3_that_lower_it_by": {"a tenth": 7.2e+19, "half": "over 1e21"}, "with_1e20_defects_per_cm3": {"fall_at_300_K_percent": 13, "added_thermal_resistivity_at_300_K_m_K_per_kW": 5.9, "conductivity_at_300_K_with_part_of_the_scattering_W_per_m_K": {"the change of the bonds alone, as if the guest had no mass": 21.6}, "other_conductivities_W_per_m_K": {"across c, at 300 K": {"pure": 27.8, "with_defects": 23.8}, "along c, at 300 K": {"pure": 18.2, "with_defects": 16.9}, "at 200 K": {"pure": 43.5, "with_defects": 35.5}, "at 400 K": {"pure": 17.2, "with_defects": 15.5}, "at 600 K": {"pure": 10.6, "with_defects": 9.94}, "with boundaries that limit free paths to 20 nm, at 300 K": {"pure": 5.76, "with_defects": 5.12}, "with boundaries that limit free paths to 100 nm, at 300 K": {"pure": 10.4, "with_defects": 8.72}, "with boundaries that limit free paths to 1000 nm, at 300 K": {"pure": 17.0, "with_defects": 14.2}}, "below_which_half_of_the_heat_is_carried_by_relaxation_times_at_300_K": {"frequency_THz": {"pure": 1.7}, "free_path_nm": {"pure": 180}}, "mean_scattering_rates_of_phonons_at_300_K_per_ns": {"0.5 THz": {"by_the_defects": 0.016, "by_their_bonds_alone": 0.016, "in_the_pure_crystal": 1.8}, "1 THz": {"by_the_defects": 0.27, "by_their_bonds_alone": 0.27, "in_the_pure_crystal": 8.0}, "1.5 THz": {"by_the_defects": 1.8, "by_their_bonds_alone": 1.7, "in_the_pure_crystal": 21}, "2 THz": {"by_the_defects": 4.9, "by_their_bonds_alone": 4.7, "in_the_pure_crystal": 37}, "3 THz": {"by_the_defects": 49, "by_their_bonds_alone": 47, "in_the_pure_crystal": 130}, "4 THz": {"by_the_defects": 59, "by_their_bonds_alone": 55, "in_the_pure_crystal": 170}}}, "lowest_resonance": {"frequency_THz": 4.1}, "the_guest's_neighbours": [{"to": "3 O", "distance_Å": 1.99, "stretching_constant_eV_per_Å2": 1.1}, {"to": "3 Zn", "distance_Å": 2.4, "stretching_constant_eV_per_Å2": 2.9}, {"to": "3 O", "distance_Å": 2.5, "stretching_constant_eV_per_Å2": -1.0}], "principal_stiffnesses_against_moving_that_atom_alone_eV_per_Å2": {"Li": [4.0, 5.0, 5.0]}}, "HSE06": {"mean_conductivity_at_300_K_without_free_carriers_W_per_m_K": {"pure": 25.5, "1e17 per cm³": 25.5, "1e18 per cm³": 25.4, "1e19 per cm³": 25.0, "1e20 per cm³": 22.4, "1e21 per cm³": 15.2}, "defects_per_cm3_that_lower_it_by": {"a tenth": 7.8e+19, "half": "over 1e21"}, "with_1e20_defects_per_cm3": {"fall_at_300_K_percent": 12, "added_thermal_resistivity_at_300_K_m_K_per_kW": 5.3, "conductivity_at_300_K_with_part_of_the_scattering_W_per_m_K": {"the change of the bonds alone, as if the guest had no mass": 22.5}, "other_conductivities_W_per_m_K": {"across c, at 300 K": {"pure": 28.7, "with_defects": 24.8}, "along c, at 300 K": {"pure": 19.1, "with_defects": 17.7}, "at 200 K": {"pure": 44.8, "with_defects": 37.0}, "at 400 K": {"pure": 17.8, "with_defects": 16.1}, "at 600 K": {"pure": 11.0, "with_defects": 10.3}, "with boundaries that limit free paths to 20 nm, at 300 K": {"pure": 5.88, "with_defects": 5.25}, "with boundaries that limit free paths to 100 nm, at 300 K": {"pure": 10.7, "with_defects": 9.03}, "with boundaries that limit free paths to 1000 nm, at 300 K": {"pure": 17.4, "with_defects": 14.7}}, "below_which_half_of_the_heat_is_carried_by_relaxation_times_at_300_K": {"frequency_THz": {"pure": 1.7}, "free_path_nm": {"pure": 180}}, "mean_scattering_rates_of_phonons_at_300_K_per_ns": {"0.5 THz": {"by_the_defects": 0.013, "by_their_bonds_alone": 0.013, "in_the_pure_crystal": 1.7}, "1 THz": {"by_the_defects": 0.21, "by_their_bonds_alone": 0.21, "in_the_pure_crystal": 8.2}, "1.5 THz": {"by_the_defects": 1.4, "by_their_bonds_alone": 1.4, "in_the_pure_crystal": 20}, "2 THz": {"by_the_defects": 3.8, "by_their_bonds_alone": 3.6, "in_the_pure_crystal": 35}, "3 THz": {"by_the_defects": 42, "by_their_bonds_alone": 40, "in_the_pure_crystal": 120}, "4 THz": {"by_the_defects": 62, "by_their_bonds_alone": 56, "in_the_pure_crystal": 170}}}, "lowest_resonance": {"frequency_THz": 4.1}, "the_guest's_neighbours": [{"to": "3 O", "distance_Å": 1.96, "stretching_constant_eV_per_Å2": 1.3}, {"to": "3 Zn", "distance_Å": 2.41, "stretching_constant_eV_per_Å2": 2.8}, {"to": "3 O", "distance_Å": 2.58, "stretching_constant_eV_per_Å2": -1.1}], "principal_stiffnesses_against_moving_that_atom_alone_eV_per_Å2": {"Li": [4.1, 5.1, 5.1]}}, "PBEsol": {"mean_conductivity_at_300_K_without_free_carriers_W_per_m_K": {"pure": 23.3, "1e17 per cm³": 23.3, "1e18 per cm³": 23.3, "1e19 per cm³": 22.9, "1e20 per cm³": 20.5, "1e21 per cm³": 13.9}, "defects_per_cm3_that_lower_it_by": {"a tenth": 7.8e+19, "half": "over 1e21"}, "with_1e20_defects_per_cm3": {"fall_at_300_K_percent": 12, "added_thermal_resistivity_at_300_K_m_K_per_kW": 5.8, "conductivity_at_300_K_with_part_of_the_scattering_W_per_m_K": {"the change of the bonds alone, as if the guest had no mass": 20.6}, "other_conductivities_W_per_m_K": {"across c, at 300 K": {"pure": 26.2, "with_defects": 22.7}, "along c, at 300 K": {"pure": 17.5, "with_defects": 16.3}, "at 200 K": {"pure": 41.0, "with_defects": 33.9}, "at 400 K": {"pure": 16.3, "with_defects": 14.8}, "at 600 K": {"pure": 10.2, "with_defects": 9.57}, "with boundaries that limit free paths to 20 nm, at 300 K": {"pure": 5.48, "with_defects": 4.88}, "with boundaries that limit free paths to 100 nm, at 300 K": {"pure": 9.81, "with_defects": 8.32}, "with boundaries that limit free paths to 1000 nm, at 300 K": {"pure": 16.0, "with_defects": 13.6}}, "below_which_half_of_the_heat_is_carried_by_relaxation_times_at_300_K": {"frequency_THz": {"pure": 1.6}, "free_path_nm": {"pure": 190}}, "mean_scattering_rates_of_phonons_at_300_K_per_ns": {"0.5 THz": {"by_the_defects": 0.016, "by_their_bonds_alone": 0.016, "in_the_pure_crystal": 1.9}, "1 THz": {"by_the_defects": 0.26, "by_their_bonds_alone": 0.26, "in_the_pure_crystal": 8.4}, "1.5 THz": {"by_the_defects": 1.7, "by_their_bonds_alone": 1.7, "in_the_pure_crystal": 22}, "2 THz": {"by_the_defects": 4.9, "by_their_bonds_alone": 4.7, "in_the_pure_crystal": 40}, "3 THz": {"by_the_defects": 50, "by_their_bonds_alone": 48, "in_the_pure_crystal": 120}, "4 THz": {"by_the_defects": 58, "by_their_bonds_alone": 55, "in_the_pure_crystal": 190}}}, "lowest_resonance": {"frequency_THz": 3.9}, "the_guest's_neighbours": [{"to": "1 O", "distance_Å": 1.97, "stretching_constant_eV_per_Å2": 1.3}, {"to": "2 O", "distance_Å": 1.99, "stretching_constant_eV_per_Å2": 1.1}, {"to": "3 Zn", "distance_Å": 2.4, "stretching_constant_eV_per_Å2": 2.8}, {"to": "2 O", "distance_Å": 2.53, "stretching_constant_eV_per_Å2": -0.9}, {"to": "1 O", "distance_Å": 2.54, "stretching_constant_eV_per_Å2": -0.9}], "principal_stiffnesses_against_moving_that_atom_alone_eV_per_Å2": {"Li": [3.8, 4.6, 5.0]}}}, "agreement": "At 300 K, 1e20 of these defects per cm³ lower the mean conductivity by 13% in r²SCAN, 12% in HSE06 and 12% in PBEsol. So the methods agree closely on the added resistivity, whose largest value is 1.11 times the smallest. The lowest resonance is at 4.1 THz in r²SCAN, 4.1 THz in HSE06 and 3.9 THz in PBEsol.", "structure": {"host": {"cell_in_Å": {"r²SCAN": {"a": 3.317, "c": 25.809}, "HSE06": {"a": 3.313, "c": 25.837}, "PBEsol": {"a": 3.317, "c": 25.791}}, "sites_in_r²SCAN": [["Zn", "3a", 0.0, 0.0, -0.0004], ["In", "3a", 0.0, 0.0, 0.2153], ["Ga", "3a", 0.0, 0.0, 0.4313], ["O", "3a", 0.0, 0.0, 0.0973], ["O", "3a", 0.0, 0.0, 0.3548], ["O", "3a", 0.0, 0.0, 0.507], ["O", "3a", 0.0, 0.0, 0.9232]], "starting_structure": "a calculated one from the Materials Project"}, "the_guest's_place_in_r²SCAN_as_fractions_of_the_cell": [0.334, 0.667, 0.289], "nearby_atoms_in_r²SCAN_in_Å_from_the_guest_with_x_along_a_and_y_in_the_plane_of_a_and_b": [["Li", 0.0, 0.0, 0.0], ["O", 0.0, 1.82, -0.8], ["O", 1.58, -0.91, -0.8], ["O", -1.58, -0.91, -0.8], ["Zn", 0.0, 2.07, 1.22], ["Zn", 1.79, -1.03, 1.22], ["Zn", -1.79, -1.03, 1.22], ["O", 1.62, 0.94, 1.66], ["O", -1.62, 0.94, 1.66], ["O", 0.0, -1.87, 1.65], ["In", 1.69, 0.98, -1.99], ["In", -1.69, 0.98, -1.99], ["In", 0.0, -1.95, -1.99], ["O", 0.0, 0.0, -2.98]]}, "notes": {"on all the methods": ["These values are for this defect alone, spread at random, with no clusters or precipitates. The higher concentrations may be far more than the crystal can dissolve.", "A charged defect comes with free carriers or with other defects that balance its charge, and their own scattering is left out, as is any heat that carriers conduct. For a shallow dopant, the free carriers can scatter more than the dopant does.", "The charge's pull on the ions is included only within the supercell. In 16 tests in r²SCAN, carrying it on to 11 Å by Coulomb's law typically raised the added resistivity by about 10% (from −4 to +21%), so it's probably a little low here, unless other charges screen that pull. The rates at the lowest frequencies typically rose by half, and at most nearly threefold, while some others fell. In 56 more tests it moved the lowest resonance by over 10% in about a tenth, and at most by a factor of two.", "Spin–orbit coupling is left out.", "In r²SCAN, the added resistivity at 1e20 per cm³ changes by 0.15% without the finest mesh of wavevectors, by relaxation times, and by 1.3% if the second neighbours' own force constants come from the strain alone.", "The real material's atoms are disordered, which scatters phonons strongly. This ordered model conducts much better, so a defect lowers its conductivity by a larger share.", "The pure crystal's own force constants and scattering rates were calculated once beforehand, in 1,491 core-hours, which the runs below leave out.", "VASP prints its BRMIX warning once in a charged cell's first, rough run, since that starts from neutral atoms' density. That one is harmless."]}, "run_times": ["r²SCAN relaxation in VASP (64 atoms): 1,210 s on 16 vCPUs (AMD EPYC).", "r²SCAN force constants in VASP, 2 runs (64 atoms): 624 to 2,150 s each on 16 vCPUs (AMD EPYC, Intel Xeon).", "the change in the force constants, and the supercell's stability, 4 runs: 1 to 2 s each on 4 vCPUs (AMD EPYC, Intel Xeon).", "r²SCAN relaxation in VASP, 2 runs (176 atoms): 1,163 to 1,871 s each on 32 vCPUs (AMD EPYC, Intel Xeon).", "r²SCAN force constants in VASP, 4 runs (176 atoms): 1,997 to 3,459 s each on 32 vCPUs (AMD EPYC, Intel Xeon).", "the T-matrix, and the Boltzmann equation in phono3py, 3 runs: 217 to 397 s each on 16 vCPUs (AMD EPYC).", "the scattering's phase shifts, for any resonances, 3 runs: 60 to 80 s each on 16 vCPUs (AMD EPYC, Intel Xeon).", "HSE06 relaxation in VASP (64 atoms): 1,633 s on 16 vCPUs (AMD EPYC).", "HSE06 force constants in VASP, 4 runs (64 atoms): 2,209 to 2,972 s each on 16 vCPUs (AMD EPYC, Intel Xeon).", "PBEsol relaxation in VASP (64 atoms): 214 s on 16 vCPUs (Intel Xeon).", "PBEsol force constants in VASP (64 atoms): 1,139 s on 16 vCPUs (Intel Xeon)."]}